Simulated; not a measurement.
{"formula": "RbNdSe2", "space_group": "R-3m", "property": "infrared spectrum", "method": {"name": "r²SCAN+rVV10, from the harmonic vibrations at Γ and the Born charges, with the response to a field in r²SCAN", "program": "our DFT code", "known_error": "In our tests of r²SCAN on 200 measured infrared and Raman lines of 41 crystals, half of the frequencies were within 1.6% and nine in ten within 7%, soft ones worst, but no intensity was compared with a measurement; none of those tests used our PAW files with 4f in the core."}, "notes": ["By symmetry, the optical modes are A1g + Eg, seen in Raman spectra alone; and 2A2u + 2Eu, seen in infrared spectra alone.", "Only a few kinds of bond are examined in naming a mode's motion, so it may also stretch others.", "The lines are at their harmonic, transverse frequencies. Stability away from Γ wasn't calculated. Intensities are areas, averaged over directions and for a mole of the formula as it's written. A relative one has the largest as 100, and is null where symmetry forbids the line. Brackets give the direction of the field that is absorbed. Only the main shares of the kinetic energy are given.", "The remaining notes are on the crystal's structure and ground state.", "Nd is calculated as trivalent, with its 4f electrons held in the core, so their moment and levels are left out. Its PAW file is pslibrary's, regenerated with an added f projector that was set by agreement with VASP.", "The gap in r²SCAN+rVV10 is usually too narrow, but the 4f levels that are left out, above all Pr's and Tb's, can really lie inside a wide gap, and make the real one narrower still."], "structure": {"cell": {"a": 4.335, "c": 23.738}, "sites": [["Rb", "3a", 0, 0, 0], ["Nd", "3b", 0, 0, 0.5], ["Se", "6c", 0, 0, 0.2346]], "relaxed_in": "r²SCAN+rVV10", "starting_structure": "a measured one from the Crystallography Open Database"}, "values": {"infrared_active_lines": 4, "strongest_line_cm-1": 121, "its_intensity_km_per_mol": 677, "total_intensity_km_per_mol": 823, "highest_polar_longitudinal_frequency_cm-1": 199, "lines": [{"frequency_cm-1": 72, "symmetry": "Eu (⊥ c)", "relative_intensity": 0, "raman_active": false, "kinetic_energy": "Rb 74%, Nd 23%"}, {"frequency_cm-1": 110, "symmetry": "A2u (∥ c)", "relative_intensity": 10, "raman_active": false, "kinetic_energy": "Rb 76%, Se 19%"}, {"frequency_cm-1": 121, "symmetry": "Eu (⊥ c)", "relative_intensity": 100, "raman_active": false, "kinetic_energy": "Se 56%, Nd 40%", "motion": "stretches Nd–Se"}, {"frequency_cm-1": 127, "symmetry": "Eg", "relative_intensity": null, "raman_active": true, "kinetic_energy": "Se 100%"}, {"frequency_cm-1": 158, "symmetry": "A1g", "relative_intensity": null, "raman_active": true, "kinetic_energy": "Se 100%"}, {"frequency_cm-1": 172, "symmetry": "A2u (∥ c)", "relative_intensity": 12, "raman_active": false, "kinetic_energy": "Nd 58%, Se 41%", "motion": "stretches Nd–Se"}]}, "ground_state": {"method": "r²SCAN+rVV10", "program": "our DFT code", "energy_above_hull_meV_per_atom": 0, "magnetic_order_without_4f_moments": "none"}, "notes_on_the_results": {"notes": ["The Born charges, as means over directions and each element's atoms, are 1.27 for Rb, 3.65 for Nd and −2.46 for Se. A line's dipole needn't follow from the mean Born charges, since their principal values run from 1.01 to 1.80 for Rb, from 1.91 to 4.52 for Nd and from −2.77 to −1.85 for Se."]}, "run_times": {"this_property": ["Our DFT code, r²SCAN+rVV10 finite-difference Γ-point phonons with their ground state (4 atoms, 108 k-points): 64 s on 16 vCPUs (AMD EPYC).", "Our DFT code, r²SCAN DFPT permittivity and Born charges with their ground state (4 atoms, 108 k-points, 256-point k-mesh for the field's response in a reduced basis, 400-point k-mesh for the sum of the electric susceptibility): 2.0 min on 4 vCPUs (AMD EPYC).", "Together these used 25 vCPU-minutes."]}}